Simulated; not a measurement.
{"formula": "Y2GeTaN5", "space_group": "Cmc2_1", "property": "dielectric response", "method": {"name": "r²SCAN perturbation theory, at 0 K", "program": "dft", "known_error": "In our tests against measurements, in r²SCAN, electronic permittivities over 5, in transition metals' compounds, were typically 16% too high (12 crystals)."}, "notes": ["In our tests on crystals that have gaps under 1.5 eV and no Pb or Bi, the electronic permittivity was up to 40% off.", "The indices and the reflectance, at normal incidence, hold well below the gap and above the vibrations, and the polarisability is by Clausius and Mossotti's relation. A single permittivity is a mean over directions, and the single index and the reflectance follow from the mean electronic permittivity. The principal indices are listed lowest first, and the birefringence is their spread.", "Tensors have x along a and y in the plane of a and b, and a Born tensor is that of the atom at its site's listed position, with a row for each direction of the field. An element's sites are numbered in the structure's order.", "The listed frequencies are harmonic, at Γ and transverse, with each degenerate set given once, and a negative one is imaginary. Stability away from Γ wasn't calculated.", "The values leave out spin–orbit coupling."], "caution": "Some of these results are doubtful; see the notes after them.", "structure": {"cell": {"a": 3.16, "b": 13.604, "c": 10.119}, "sites": [["Y", "4a", 0, 0.1177, 0], ["Y", "4a", 0, 0.1297, 0.4322], ["Ge", "4a", 0, 0.4918, 0.2387], ["Ta", "4a", 0, 0.2249, 0.7072], ["N", "4a", 0, 0.0587, 0.6672], ["N", "4a", 0, 0.2854, 0.0694], ["N", "4a", 0, 0.2959, 0.342], ["N", "4a", 0, 0.3705, 0.7017], ["N", "4a", 0, 0.4998, 0.4209]], "relaxed_in": "r²SCAN", "starting_structure": "a calculated one from the Alexandria database"}, "values": {"static_permittivity": null, "electronic_permittivity": 8.55, "ionic_permittivity": null, "refractive_index": 2.92, "principal_refractive_indices": [2.764, 2.866, 3.13], "birefringence": 0.365, "reflectance_below_the_gap": 0.24, "electronic_polarisability_Å3_per_formula_unit": 18.6, "static_permittivity_tensor": null, "electronic_permittivity_tensor": [[9.8, 0, 0], [0, 8.21, 0], [0, 0, 7.64]], "born_charges_e": [{"site": "Y1", "mean": 3.85, "tensor": [[3.44, 0, 0], [0, 3.97, 0.58], [0, 0.16, 4.13]]}, {"site": "Y2", "mean": 3.82, "tensor": [[3.67, 0, 0], [0, 3.73, 0.13], [0, 0.46, 4.06]]}, {"site": "Ge", "mean": 3.55, "tensor": [[3.36, 0, 0], [0, 4.22, -0.07], [0, -0.1, 3.08]]}, {"site": "Ta", "mean": 6.72, "tensor": [[9.54, 0, 0], [0, 6.03, 0.26], [0, -0.17, 4.6]]}, {"site": "N1", "mean": -3.09, "tensor": [[-3.15, 0, 0], [0, -3.78, -0.04], [0, 0.1, -2.35]]}, {"site": "N2", "mean": -4.18, "tensor": [[-5.82, 0, 0], [0, -2.67, 0.56], [0, 0.19, -4.05]]}, {"site": "N3", "mean": -3.98, "tensor": [[-5.58, 0, 0], [0, -2.5, -0.27], [0, -0.24, -3.88]]}, {"site": "N4", "mean": -3.5, "tensor": [[-2.34, 0, 0], [0, -5.37, 0.11], [0, -0.29, -2.79]]}, {"site": "N5", "mean": -3.19, "tensor": [[-3.12, 0, 0], [0, -3.64, 0.32], [0, -0.28, -2.81]]}], "infrared_active_frequencies_cm-1": [-91, 85, 105, 128, 143, 157, 163, 172, 174, 182, 197, 202, 214, 242, 244, 252, 280, 283, 288, 302, 332, 356, 377, 387, 407, 412, 442, 458, 489, 501, 544, 577, 583, 607, 629, 656, 682, 698, 711, 732, 822, 825], "permittivity_that_each_adds": null, "other_optical_frequencies_cm-1": [-76, 109, 142, 154, 276, 352, 414, 482, 713], "highest_polar_longitudinal_frequency_cm-1": 866}, "ground_state": {"method": "r²SCAN", "program": "dft", "energy_above_hull_meV_per_atom": 0, "magnetic_order": "none"}, "notes_on_the_results": {"notes": ["The least direct gap is only 0.91 eV in r²SCAN, whose gaps are usually too narrow, so the electronic permittivity and the figures that grow with it may be too large. In our tests r²SCAN's ε∞ was 7% above measurement in GaAs, but 29% in Cu₂O, whose band edge has d states.", "The static permittivity is too unsure to count as a result. A vibration at Γ is imaginary, at 91i cm⁻¹, so in r²SCAN the crystal would distort, unless zero-point motion or heat holds it. The ions' response holds only at a minimum. Moving the atoms along the vibration at 91i cm⁻¹ would lower the space group to Cc. From the electrons and the real vibrations alone, the static permittivity would be 47.5 along a, 26.5 along b and 30.2 along c, with a mean of 34.7. That leaves out a polar vibration that came out imaginary or at zero, so a real crystal's value may be far higher for a field along that vibration's dipole.", "The lowest optical vibration's kinetic energy is 61% Ta, 17% N and 17% Y, and the highest one's 99% N.", "The remaining notes are on the crystal's structure and ground state.", "At its size, the gap in r²SCAN is typically 20 to 40% too narrow, by our tests, and can be under half the real one."]}, "run_times": {"this_property": ["r²SCAN DFPT Γ-point phonons, permittivity and Born charges with their ground state (18 atoms, 120 k-points, 675-point k-mesh for the density and further k-points of its own for the field's response): 3.2 min on 16 vCPUs (Intel Xeon)."]}}